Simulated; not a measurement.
{"formula": "TiO", "space_group": "C2/m", "property": "altermagnetism and spin splitting", "method": {"name": "r²SCAN+U (U = 1.4 eV on Ti)", "program": "dft", "known_error": "Its classing of a given order agreed with a second analysis for all 137 antiferromagnets in our tests, so it is as sure as the calculated order and structure."}, "notes": ["In the calculated order, spins are opposed in all of the Ti1–Ti3 pairs at 2.84 Å and in none of the Ti3–Ti3 pairs at 3.16 Å. An element's sites are numbered as they come in the structure. The real crystal's pattern can be another.", "The remaining notes are on the crystal's structure and ground state.", "A real form can lie above another if it is made at high pressure or temperature. DFT can also misrank two forms, as r²SCAN puts rutile above anatase, and hcp Co above bcc.", "r²SCAN+U can choose the wrong magnetic order, or give one to a crystal that really has none.", "A U can give moments to a compound with one d electron that really has none, as it does the metal SrVO₃, and VO₂, whose ions really pair."], "caution": "The crystal's structure or ground state is in some doubt; see the notes after the results.", "values": {"is_altermagnet": false, "largest_spin_moment_within_a_sphere_μB": 0.74}, "structure": {"cell": {"a": 9.487, "b": 4.188, "c": 5.884, "beta": 107.88}, "sites": [["Ti", "2a", 0, 0, 0], ["Ti", "4i", 0.3375, 0, 0.6697], ["Ti", "4i", 0.3565, 0, 0.1693], ["O", "2d", 0, 0.5, 0.5], ["O", "4i", 0.1753, 0, 0.3234], ["O", "4i", 0.1778, 0, 0.8497]], "relaxed_in": "r²SCAN+U (U = 1.4 eV on Ti)", "starting_structure": "a measured one from the Crystallography Open Database"}, "ground_state": {"method": "r²SCAN+U", "program": "dft", "energy_above_hull_meV_per_atom": 19, "magnetic_order": "antiferromagnetic"}, "notes_on_the_results": {"notes": ["It isn't an altermagnet, since a translation takes one spin's atoms to the other's, which makes the two spins' bands the same at every k-point. None of the orders that were searched is one.", "The remaining notes are on the crystal's structure and ground state.", "Another structure of this formula, one from the Materials Project in space group P-62m, lies 6 meV per atom below the crystal.", "The lowest calculated mixture of competing phases rests on the fitted energy of Ti, with which that metal's compounds are usually off by 0.1 eV for each of its atoms, and seldom by over 0.3. Alloys and other metal-rich compounds of Ti are left out in r²SCAN+U, and one of them might lower the mixture."]}}